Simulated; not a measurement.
{"formula": "Ba6SnNb4O18", "space_group": "R-3m", "property": "point defect", "of": {"defect": "Nb on Sn's site"}, "method": {"name": "DD-RSH-CAM supercell at one k-point, with the atoms held where r²SCAN left them after a search in PBEsol, and corrected for its size", "program": "VASP 6.6.1, with our DFT code for the band gap and the permittivities, and pydefect 0.10.1 for the correction"}, "notes": ["Charges from +1 to −3 were calculated, in a supercell of 87 atoms whose images lie 10.1 Å apart. There, at one mean-value k-point, away from Γ, VASP relaxed 19 defect structures with PBEsol, and then, with r²SCAN, the best at each charge that the defect held. A relaxation stops, often at its first step in the second functional, once it is predicted to gain under 4 meV more in the first or 8 meV in the second, and that gain is counted. One that runs out of steps may have up to 50 meV left. The size correction (after Kumagai and Oba) uses a static permittivity of 20 to 37 by axis.", "VASP then ran DD-RSH-CAM on five of the defect's structures and on the perfect cell, with the atoms held. Those are the states that were stable in r²SCAN or might become so, with any other spin that lay lowest in PBEsol but that neither of the two could hold, and the hybrid hasn't tested any other charge. The valence-band top is the perfect cell's highest level, moved by r²SCAN's step from its k-point to the true top, and the gap of 5.9 eV is DD-RSH-CAM's by our DFT code. These values leave out spin–orbit coupling, which narrows the ground state's gap by 0.02 eV. DD-RSH-CAM's share of exact exchange falls from 100% at short range to 22% at long range, which is the inverse of the crystal's electronic permittivity, and is half way between at 0.3 Å. Where a band edge is made of d levels whose shell isn't full, DD-RSH-CAM's gap can be far too wide: by 1 to 3 eV in the monoxides from MnO to NiO (Liu et al., 2020, J. Phys.: Condens. Matter 32, 015502). In our tests it is 0.7 eV too wide in TiO₂, whose shell is empty, and in LiCoO₂, whose cobalt has no moment, it is 6.5 eV where HSE06 gives 4.2.", "Where Nb has a partly filled d or f shell, its levels are less sure, since its structures and spins come from semilocal functionals, and a hybrid too can misplace such a shell.", "Each charge's spin was chosen at a k-point that splits degenerate levels, and in PBEsol unless another came close there, so a higher one may be the true one. Only the nearest neighbours are listed, so longer bonds may be left out.", "The remaining notes are on the crystal's structure and ground state.", "In a wide-gap oxide of Ti, V, Nb, Ta, Mo or W, the gap in r²SCAN is typically 0 to 15% below the measured edge of absorption, by our tests."], "caution": "Some of these results are doubtful; see the notes after them.", "values": {"host_band_gap_eV": 5.85, "stable_charges": null, "transition_levels": [{"charges": "+1/0", "above_valence_band_eV": 4.49, "below_conduction_band_eV": 1.37}, {"charges": "0/-1", "above_valence_band_eV": 4.72, "below_conduction_band_eV": 1.14}, {"charges": "-1/-2", "above_valence_band_eV": null, "below_conduction_band_eV": null}, {"charges": "-2/-3", "above_valence_band_eV": null, "below_conduction_band_eV": null}]}, "structure": {"cell": {"a": 5.816, "c": 42.607}, "sites": [["Ba", "6c", 0, 0, 0.086], ["Ba", "6c", 0, 0, 0.1864], ["Ba", "6c", 0, 0, 0.3614], ["Sn", "3a", 0, 0, 0], ["Nb", "6c", 0, 0, 0.2762], ["Nb", "6c", 0, 0, 0.4492], ["O", "18h", 0.1635, 0.8365, 0.6944], ["O", "18h", 0.1636, 0.8364, 0.2521], ["O", "18h", 0.1634, 0.8366, 0.5313]], "relaxed_in": "r²SCAN", "starting_structure": "a calculated one from the Materials Cloud three-dimensional crystals database, as copied in the data set Massive Atomic Diversity"}, "ground_state": {"method": "r²SCAN", "program": "our DFT code", "energy_above_hull_meV_per_atom": 0, "magnetic_order": "none"}, "notes_on_the_results": {"notes": ["The study in r²SCAN has these doubts. At a charge of −2, but for the move of the conduction-band bottom to HSE06's, electrons are bound hardly more deeply than in the perfect crystal, if at all, and may lie on the host. So that charge isn't counted. Whether a charge more negative than 0 is stable isn't known, since that turns on an energy that this method can't give. The hybrid ran only on its structures, so a level beside a charge of −2 isn't settled here either.", "As the Fermi level rises through the gap, the defect's charge seems to go from +1 to 0, then −1, then −2, then −3. (+1/0) lies 4.49 eV above the valence-band top and 1.37 eV below the conduction-band bottom. (0/−1) lies 4.72 eV above the valence-band top and 1.14 eV below the conduction-band bottom. (−1/−2) isn't settled, and came out 4.89 eV above the valence-band top and 0.96 eV below the conduction-band bottom. (−2/−3) isn't settled, and came out 4.93 eV above the valence-band top and 0.93 eV below the conduction-band bottom.", "Counting from the valence-band top, the study from r²SCAN's energies, in HSE06's gap of 4.8 eV, has (+1/0) at 3.80 eV; (0/−2) at 3.86 eV; (−2/−3) at 4.13 eV. That puts (+1/0) 0.96 eV, (0/−2) 0.91 eV and (−2/−3) 0.63 eV below HSE06's conduction-band bottom. Not all of that study's levels are settled.", "At a charge of +1, it has 6 O at 2.02 Å, where Sn had 6 O at 2.08 Å. At a charge of 0, with one unpaired electron and 69% of the atoms' spin on one Nb, it has 6 O at 2.01 to 2.07 Å, where Sn had 6 O at 2.08 Å. At a charge of −1, with two unpaired electrons and 59% of the atoms' spin on one Nb, it has 6 O at 2.08 to 2.11 Å, where Sn had 6 O at 2.08 Å. At a charge of −2, with three unpaired electrons and 44% of the atoms' spin on one Nb, it has 6 O at 2.09 Å, where Sn had 6 O at 2.08 Å. At a charge of −3, with two unpaired electrons and 35% of the atoms' spin on one Nb, it has 6 O at 2.09 Å, where Sn had 6 O at 2.08 Å.", "At a charge of −3, DD-RSH-CAM leaves a force of 1.3 eV/Å, net of any in the perfect cell, on an atom, so that state might gain up to some tenths of an eV by relaxing.", "The charge 0 is stable by only 0.11 eV, which is within this method's error, so it may not be stable at all."], "on_the_method": {"known_error": "This sort of defect wasn't checked systematically, but donors' levels deeper than 0.1 eV were 0.4 eV from measured ones on average, and anion vacancies' 0.2 eV."}}, "run_times": {"this_property": ["Our DFT code, r²SCAN DFPT permittivity and Born charges with their ground state (29 atoms, 32 k-points, further k-points of its own for the field's response): 41 s on 16 vCPUs (AMD EPYC).", "Our DFT code, RPA@r²SCAN dielectric matrix at one q-point with its ground state (29 atoms, 4 k-points, 1,736 empty bands, 150 eV screening cutoff): 86 s on 16 vCPUs (Intel Xeon).", "Our DFT code, DD-RSH-CAM single point (29 atoms, 16 k-points): 49 s on 16 vCPUs (AMD EPYC).", "Our DFT code, DD-RSH-CAM's screened stand-in single point with band energies (29 atoms, 16 k-points, bands at 5 k-points): 3.5 min on 16 vCPUs (AMD EPYC).", "Our DFT code, r²SCAN single point (29 atoms, 32 k-points): 14 s on 4 vCPUs (AMD EPYC).", "Our DFT code, HSE06 single point with band energies (29 atoms, 16 k-points, bands at 5 k-points): 3.0 min on 16 vCPUs (AMD EPYC).", "Our DFT code, r²SCAN single point with band energies (29 atoms, 50 k-points, bands at 4 k-points): 18 s on 4 vCPUs (AMD EPYC).", "Our DFT code, r²SCAN DFPT Γ-point phonons, permittivity and Born charges with their ground state (29 atoms, 32 k-points, further k-points of its own for the field's response): 1.8 min on 16 vCPUs (AMD EPYC).", "pydefect, finite-size charge corrections, 26 runs: 2 to 4 s each on 4 vCPUs (AMD EPYC), summing to 68 s.", "Its runs, timed or not, include those on the perfect crystal, and the semilocal search for the defect's structures."]}}